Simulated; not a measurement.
{"formula": "LiBaUSe3", "space_group": "P2_1/m", "property": "Bader charges", "method": {"name": "r²SCAN+rVV10, with Bader's analysis of the density", "program": "our DFT code", "known_error": "In our tests on over 100 crystals, our DFT code's and VASP's mean charges of an element differed by 0.01 e in the median, and by about 0.3 e at most, in perchlorates, where our DFT code's match a calculation with all the electrons."}, "notes": ["Sites are numbered by element in the order of the structure's list, and are given only where an element's atoms differ by 0.05 e or more.", "A Bader charge is not an oxidation state: in a salt it's usually smaller, and in an alloy it also counts how the atoms share the space.", "Our own script averages the atoms' charges, and gives any maximum of the density on a bond between two like atoms of a non-metal or metalloid to those atoms.", "Electrons between the atoms, as in an electride, count as an atom's unless the density has a maximum there.", "The values leave out spin–orbit coupling.", "The remaining notes are on the crystal's structure and ground state.", "A partly filled 5f shell has several states in r²SCAN, and a calculation can end in one that is up to 0.1 eV per atom above the lowest, with another gap and another ranking of the magnetic orders.", "The ground state's moments on uranium are the spins alone, without the orbital moments that spin–orbit coupling brings. The real moments on uranium, and their order, may be quite different, or they may vanish.", "r²SCAN puts the filled 5f levels of uranium too high and the empty ones too low, which can close a gap.", "r²SCAN+rVV10 can give a metal moments that are too large, or that the real one lacks, and can choose the wrong order."], "caution": "The crystal's structure or ground state is in some doubt; see the notes after the results.", "values": {"mean_charges_e": {"Li": 0.86, "Ba": 1.45, "U": 1.82, "Se": -1.38}, "charges_of_unlike_sites_e": {"Se1": -1.36, "Se2": -1.29, "Se3": -1.48}, "mean_basin_volumes_Å3": {"Li": 3.5, "Ba": 27.9, "U": 22.8, "Se": 38.2}}, "structure": {"cell": {"a": 8.923, "b": 4.267, "c": 9.274, "beta": 103.78}, "sites": [["Li", "2e", 0.0854, 0.25, 0.0901], ["Ba", "2e", 0.1881, 0.25, 0.7389], ["U", "2e", 0.6694, 0.25, 0.6616], ["Se", "2e", 0.1112, 0.25, 0.3675], ["Se", "2e", 0.5567, 0.25, 0.3327], ["Se", "2e", 0.7953, 0.25, 0.9821]], "relaxed_in": "r²SCAN+rVV10", "starting_structure": "a calculated one from the Alexandria database"}, "ground_state": {"method": "r²SCAN+rVV10", "program": "our DFT code", "energy_above_hull_meV_per_atom": 23, "magnetic_order": "antiferromagnetic"}, "notes_on_the_results": {"notes": ["The remaining notes are on the crystal's structure and ground state.", "The ground state's bands, in r²SCAN+rVV10, touch or overlap only slightly, and that functional can close a real gap."]}, "run_times": {"this_property": ["Our DFT code, r²SCAN+rVV10 single point with Bader charges (24 atoms, 144 k-points, spin-polarised): 5.2 min on 16 vCPUs (Intel Xeon)."]}}